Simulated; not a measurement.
{"formula": "C2H4LiO5P", "space_group": "P2_1/c", "property": "refractive index and optical absorption", "method": {"name": "r²SCAN+rVV10 by independent particles, moved to HSE06's gap, without excitons, local fields, phonons or spin–orbit coupling", "program": "dft", "known_error": "In our tests on 54 crystals with direct gaps over 1.2 eV, it missed the refractive index measured below the gap by 3% on average, while Abbe numbers were about a quarter too high, and absorption near the edge was often only half the measured."}, "notes": ["Local fields, which are strong in a molecule or a molecular ion, would lower the index most along its bonds, and can halve the birefringence, though they hardly changed a carbonate's.", "The onsets share the error of HSE06's gap. In our tests on 19 crystals other than halides to which it gave over 6 eV, HSE06 missed the measured gap, mostly an edge of absorption, by 0.65 eV on average, and was usually too narrow.", "Coordinates of k are in the reciprocal axes of the conventional cell.", "The remaining notes are on the crystal's structure and ground state.", "The gap in r²SCAN+rVV10 is typically 20 to 30% too narrow, by our tests."], "structure": {"cell": {"a": 6.393, "b": 10.513, "c": 7.283, "beta": 94.64}, "sites": [["Li", "4e", 0.0995, 0.1774, 0.4302], ["H", "4e", 0.0904, 0.0968, 0.0838], ["H", "4e", 0.2788, 0.5516, 0.1042], ["H", "4e", 0.3887, 0.7362, 0.6534], ["H", "4e", 0.4063, 0.5925, 0.5286], ["C", "4e", 0.3898, 0.633, 0.6649], ["C", "4e", 0.4347, 0.094, 0.699], ["P", "4e", 0.1369, 0.5848, 0.7383], ["O", "4e", 0.0318, 0.1473, 0.8883], ["O", "4e", 0.1229, 0.0654, 0.2152], ["O", "4e", 0.1305, 0.6124, 0.9406], ["O", "4e", 0.3538, 0.167, 0.5834], ["O", "4e", 0.3822, 0.5269, 0.2106]], "relaxed_in": "r²SCAN+rVV10", "starting_structure": "a measured one from the Crystallography Open Database"}, "values": {"refractive_index_at_long_wavelengths": 1.58, "electronic_permittivity": 2.49, "refractive_index_at_589_nm": 1.59, "refractive_index_at_589_nm_by_polarisation": {"at 37° from a": 1.52, "along b": 1.6, "at 41° from c": 1.65}, "birefringence_at_long_wavelengths": 0.121, "birefringence_at_589_nm": 0.126, "abbe_number": 68, "onset_of_direct_absorption_at_1_per_μm_eV": 7.1, "onset_above_band_gap_eV": 0.07, "onset_of_direct_absorption_at_10_per_μm_eV": 7.17, "direct_absorption_at_589_nm_per_μm": 0, "efficiency_of_an_ideal_solar_cell_0.5_μm_thick_by_direct_absorption_percent": 0.0}, "ground_state": {"method": "r²SCAN+rVV10", "program": "dft", "energy_above_hull_meV_per_atom": 110, "magnetic_order": "none"}, "notes_on_the_results": {"notes": ["Every transition is moved up by 1.34 eV, which makes the least direct gap 7.04 eV, as in HSE06. That is also its band gap, to within 0.02 eV.", "The transition across r²SCAN+rVV10's least direct gap, at a point near k = (0.08, 0, 0.23), is forbidden or nearly so: its Kane energy 2|p|²/m is under 0.01 eV. The first transition at that point whose mean Kane energy is 1 eV or more lies 1.01 eV higher.", "Some polarisation reaches 1 per μm at 7.08 eV, and at 7.54 eV all of them do, a spread of 0.45 eV. The first polarisation lies nearly perpendicular to the bc plane and the last along b, 90° apart.", "Up to 14 eV, the mean ε₂, smoothed, has peaks of 0.53 at 7.3 eV, 2.4 at 8.2 eV, 2.5 at 11.3 eV and 2.9 at 13.5 eV."]}, "run_times": {"this_property": ["HSE06 single point with band energies (52 atoms, 12 k-points, bands at 8 k-points): 51 s on 16 vCPUs (AMD EPYC).", "r²SCAN+rVV10 single point with independent-particle optics, 2 runs (52 atoms, 36 k-points): 28 s (1 k-point for the optics, 89 empty bands) and 4.4 min (129 empty bands) on 16 vCPUs (AMD EPYC).", "Together these used 91 vCPU-minutes."]}}